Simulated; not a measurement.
{"formula": "RhNbO4", "space_group": "P2/c", "property": "elastic stiffness", "method": {"name": "r²SCAN, from the stresses under strains of about 1% with the atoms relaxed, at 0 K", "program": "dft", "known_error": "In our tests of r²SCAN on semiconductors and insulators without moments, the bulk modulus was typically 6% from the measured one (167 crystals), and the shear modulus 4%, mostly too high (57)."}, "notes": ["The constants are the independent ones, in Voigt's notation, with x along a and y in the plane of a and b.", "The first three moduli are a polycrystal's, as Hill's means of Reuss's and Voigt's bounds, and they give the sound speeds and the Debye temperature. The hydrostatic bulk modulus is a single crystal's, in the limit of zero pressure. The minimum conductivity is Cahill's estimate of what vibrations alone would carry in the same solid fully disordered, at high temperature, and isn't the crystal's.", "An elastically stable crystal can still have unstable vibrations."], "caution": "The crystal's structure or ground state is in some doubt; see the notes after the results.", "values": {"bulk_modulus_GPa": 227, "shear_modulus_GPa": 74.6, "young_modulus_GPa": 202, "poisson_ratio": 0.35, "elastically_stable": true, "elastic_constants_GPa": {"C11": 252, "C12": 198, "C13": 183, "C22": 343, "C23": 180, "C33": 392, "C44": 92.1, "C55": 90.7, "C66": 91.1, "C15": -17.0, "C25": -1.7, "C35": -64.7, "C46": 43.5}, "density_g_per_cm3": 6.53, "hydrostatic_bulk_modulus_GPa": 219, "bulk_modulus_bounds_GPa": [219, 234], "shear_modulus_bounds_GPa": [66.1, 83.2], "universal_anisotropy_index": 1.4, "bulk_over_shear_modulus": 3.04, "young_moduli_along_x_y_z_GPa": [117, 177, 219], "linear_compressibilities_along_x_y_z_per_TPa": [2.53, 0.82, 1.22], "longitudinal_sound_speed_km_per_s": 7.07, "transverse_sound_speed_km_per_s": 3.38, "mean_sound_speed_km_per_s": 3.8, "debye_temperature_K": 509, "minimum_lattice_thermal_conductivity_W_per_m_K": 1.6}, "structure": {"cell": {"a": 4.539, "b": 5.695, "c": 5.111, "beta": 90.96}, "sites": [["Rh", "2e", 0, 0.1445, 0.25], ["Nb", "2f", 0.5, 0.6684, 0.25], ["O", "4g", 0.2337, 0.1171, 0.9175], ["O", "4g", 0.2729, 0.3894, 0.4232]], "relaxed_in": "r²SCAN", "starting_structure": "a calculated one from the Alexandria database"}, "ground_state": {"method": "r²SCAN", "program": "dft", "energy_above_hull_meV_per_atom": 32, "magnetic_order": "none"}, "notes_on_the_results": {"notes": ["The remaining notes are on the crystal's structure and ground state.", "The crystal lies 32 meV per atom above another structure of this formula, one from our own calculations in space group P-42_1m.", "In our tests on compounds of Rh, Ir, Pd, Pt or Au with oxygen or a halogen, so narrow a gap in r²SCAN was typically 45 to 65% narrower than HSE06's, which may itself be too wide."]}, "run_times": {"this_property": ["r²SCAN relaxation in a fixed cell for the elastic constants, 9 runs (12 atoms, 384 k-points): from 16 s (4 steps) to 49 s (5 steps) on 16 vCPUs (Intel Xeon), summing to 4.4 min.", "r²SCAN single point for the elastic constants (12 atoms, 384 k-points): 15 s on 16 vCPUs (Intel Xeon).", "Together these used 74 vCPU-minutes."]}}